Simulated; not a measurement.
{"subject": "Diffusion of one Ru adatom on two layers of pseudomorphic Cu on W(110)", "series": ["Adatoms on two layers of pseudomorphic Cu on W(110), in which the adatom changes", "Ru adatoms on W(110), with a pseudomorphic cap beneath them, in which the cap changes"], "substrate": "The cell has Cu₃₂W₄₈ and one adatom, in 10.95 × 10.95 Å at 109°, and is 24.4 Å high. It was cut from the bcc crystal (a = 3.162 Å in r²SCAN+rVV10), with close-packed rows along x, and its lowest 32 atoms are held. The added element's arrangement is a chosen model, begun on the sites that continue the metal's own stacking, and wasn't compared with others, such as mixed, clustered or misfitted ones. The clean slab was relaxed in each semilocal method, also from one random shake, after which it distorted by up to 0.60 Å in r²SCAN+rVV10 (which lowers the cell by 0.25 eV). Each method keeps its own lowest structure, and the others' began from r²SCAN+rVV10's. No other reconstruction was tried, whatever the real face does.", "method": {"r²SCAN+rVV10": "Plane-wave PAW in the DFT code, with a cutoff of 450 eV (the middle of a smooth one), 3 × 3 k-points centred on Γ, Gaussian smearing of 0.15 eV extrapolated to zero, and a dipole correction. Spin is collinear, with a free moment. Each site and saddle is converged to 0.03 eV/Å on DFT's own forces, and each saddle's DFT curvature along its path is negative or nearly zero, unless a doubt says otherwise. Forces had an SCF tolerance of 1e-6 eV an atom, which is looser than the default. Each energy had the default, and the program's search for lower electronic states.", "PBEsol": "Converged in the same way at its own lattice constant (-0.2%), with a cutoff of 420 eV. Its points began at r²SCAN+rVV10's, and it had no search of its own for other sites or paths.", "RPBE": "Converged in the same way at its own lattice constant (+1.1%), with a cutoff of 420 eV. r²SCAN+rVV10's points didn't give its barriers, so it had a search of its own, from those paths.", "search": "The learned potential PET-MAD-S v1.6.0, corrected to this case's 414 r²SCAN+rVV10 points, proposed the structures. From 18 unlike places it found 7 sites and traced 49 paths between sites, and 4 exchanges with one surface atom, of which DFT followed the lowest if it came within about 0.6 eV of the hops. Every energy here is DFT's, but which sites a saddle joins, and the stability of each point in other directions, rest on that corrected potential.", "left_out": "The energies have no zero-point or thermal part, and no spin–orbit coupling. The cell is neutral, and the surface has no defects but those named."}, "known_errors": ["No measurement on a strained, capped, alloyed or partly covered metal was compared. Against 87 measured barriers on flat faces, mostly of metals, r²SCAN+rVV10's median error is 26% (0.08 eV), more often too high than too low, which misses our mark of 20%. Between cases that share an adatom or a substrate and differ by over 0.1 eV, it has the right order in 169 of 186 pairs, with a mean error of 47% of the mean difference. The measurements have errors too, and those of different laboratories sometimes differ severalfold. On the 67 that all three have, the median errors are 25% in r²SCAN+rVV10, 26% in PBEsol and 19% in RPBE.", "Against 26 measured adsorption energies of metal atoms, nearly all on metals, r²SCAN+rVV10's median error is 26% (0.53 eV; always guessing the measured median gives 15%), and it binds too strongly in 21. That misses our mark of 10%.", "A harder search from other starts, begun on another potential, was made for 24 random cases of this sort. It changed none of 31 barriers by over 0.03 eV, and 2 more had a value in only one of the searches. Rearranged structures are only met by chance, and it met one over 0.1 eV below the usual search's lowest in 1 of those cases. In one its lowest site was 1.6 eV (20%) higher.", "In 15 random cases on flat metals, two more layers with a finer k-mesh and more vacuum changed barriers by a mean of 0.01 eV (2% of their mean size) and at most 0.03 eV, and adsorption energies by a mean of 0.04 eV (1% or less of their mean size) and at most 0.14 eV. In 1 case the larger cell gave no barrier. In one more the two cells' lowest sites were unlike structures, 2.8 eV apart.", "In 11 random cases on flat metals, a wider cell changed barriers by a mean of 0.01 eV (3% of their mean size) and at most 0.07 eV, and adsorption energies by a mean of 0.04 eV (1% of their mean size) and at most 0.11 eV. In one more the two cells' lowest sites were unlike structures, 1.1 eV apart."], "meanings": "An adsorption energy is from the clean slab and the free atom, and is negative where the atom binds. A barrier for hopping is the highest saddle on the lowest route that was found from the adatom's lowest site to a copy of it, less that site's energy. A structure counts as rearranged, and not as a site, if an atom of the slab has left its place, or if the adatom lies over 2 Å below where it would touch the slab from above (by covalent radii). In an exchange the adatom takes a surface atom's place, and that atom becomes the adatom. Its barrier also counts from the lowest site.", "doubts": ["Some of these results are doubtful; see the notes after them."], "energies_eV": {"barrier for exchange with a surface atom": {"r²SCAN+rVV10": 0.324, "PBEsol": 0.366}}, "not_found": ["RPBE has no barrier for hopping in the easiest direction, as the starts that were followed sank or reacted on the learned potential. That is no proof that DFT has no site on the surface.", "The barrier for hopping in the easiest direction isn't given in r²SCAN+rVV10 and PBEsol, as r²SCAN+rVV10's lowest route is at its top mostly a shift of the whole reconstructed layer, and not a move of the adatom. That route's top lies 0.37 and 0.41 eV above the site.", "The barrier for hopping in any other direction isn't given in r²SCAN+rVV10 and PBEsol, as r²SCAN+rVV10's lowest route is at its top mostly a shift of the whole reconstructed layer, and not a move of the adatom. That route's top lies 0.47 and 0.56 eV above the site.", "The adsorption energy isn't given in r²SCAN+rVV10 and PBEsol, as the adatom seems to set off a change of the whole top layer, which the clean slab lacks.", "The adsorption energy in the rearranged structure isn't given in r²SCAN+rVV10, as the adatom seems to set off a change of the whole top layer, which the clean slab lacks."], "routes_in_r²SCAN+rVV10": {"barrier for exchange with a surface atom": "On the corrected potential the Cu atom that is pushed out ends 2.3 Å from where the adatom was, along [001]."}, "sites_and_saddles_in_r²SCAN+rVV10": {"lowest site": {"nearest_neighbours_A": "1 Cu at 2.45, 1 Cu at 2.46, 1 Cu at 2.47, 1 Cu at 2.49, 1 Cu at 2.54, 1 Cu at 2.59, 1 Cu at 2.65, 1 Cu at 2.89, 1 Cu at 2.94", "height_over_the_clean_slab's_outermost_atom_A": 0.13, "most_displaced_atom_of_the_slab": "Cu, by 1.25 Å, with its neighbours 1 Cu at 2.38, 1 Cu at 2.39, 1 Cu at 2.40, 1 Ru at 2.47, 1 Cu at 2.51, 1 Cu at 2.58, 1 Cu at 2.71 Å", "adatom's_Bader_charge_e": -0.16, "adatom's_Hirshfeld_moment_muB": 1.28, "cell's_moment_muB": 1.38, "atoms_around_the_adatom_A": "Ru 0.00 0.00 0.00; Cu 1.34 0.43 -2.01; Cu -1.41 0.44 -1.96; Cu 0.65 -2.38 0.12; Cu -0.74 2.38 0.02; Cu -1.95 -1.62 0.04; Cu 1.81 1.85 -0.13; Cu 2.56 -0.67 -0.14; Cu -2.76 0.86 -0.02; Cu -0.61 -2.15 -1.91; Cu 2.00 -2.11 -1.97; Cu 0.44 2.95 -1.97; W 0.39 -0.86 -3.96; Cu -2.35 2.92 -1.83"}, "saddle of the hop in the easiest direction, whose barrier isn't given": {"energy_over_the_lowest_site_eV": 0.37, "nearest_neighbours_A": "1 Cu at 2.37, 1 Cu at 2.47, 1 Cu at 2.48, 1 Cu at 2.55, 1 Cu at 2.62, 1 Cu at 2.70, 1 Cu at 2.77", "height_over_the_clean_slab's_outermost_atom_A": 0.25, "most_displaced_atom_of_the_slab": "Cu, by 1.88 Å, with its neighbours 1 Cu at 2.38, 1 Cu at 2.39, 1 Cu at 2.41, 1 Ru at 2.48, 1 Cu at 2.50, 1 Cu at 2.73, 1 Cu at 2.81 Å", "adatom's_Bader_charge_e": -0.12, "adatom's_Hirshfeld_moment_muB": 1.67, "cell's_moment_muB": 1.95, "adatom's_rough_share_of_the_motion_along_the_path": 0.04, "atoms_around_the_adatom_A": "Ru 0.00 0.00 0.00; Cu 1.04 -0.18 -2.12; Cu 0.25 -2.46 -0.04; Cu -2.17 1.19 -0.18; Cu 2.23 1.23 -0.22; Cu -1.58 -0.10 -2.09; Cu -2.21 -1.53 -0.27; Cu 2.44 -1.28 -0.27; Cu -0.11 2.23 -1.79; Cu -0.85 -2.65 -2.11; Cu 1.77 -2.73 -2.07; Cu 1.30 3.66 -0.32; Cu -1.76 3.66 -0.32; Cu 3.53 0.16 -2.08"}, "saddle of the hop in another direction, whose barrier isn't given": {"energy_over_the_lowest_site_eV": 0.467, "nearest_neighbours_A": "1 Cu at 2.43, 1 Cu at 2.47, 1 Cu at 2.49, 1 Cu at 2.53, 2 Cu at 2.55, 1 Cu at 2.65, 1 Cu at 2.68", "height_over_the_clean_slab's_outermost_atom_A": -0.1, "most_displaced_atom_of_the_slab": "Cu, by 1.94 Å, with its neighbours 1 Cu at 2.33, 1 Cu at 2.37, 1 Cu at 2.38, 1 Ru at 2.43, 1 Cu at 2.57 Å", "adatom's_Bader_charge_e": -0.14, "adatom's_Hirshfeld_moment_muB": 1.66, "cell's_moment_muB": 2.04, "adatom's_rough_share_of_the_motion_along_the_path": 0.05, "atoms_around_the_adatom_A": "Ru 0.00 0.00 0.00; Cu -2.02 1.27 0.46; Cu 1.46 -0.97 -1.74; Cu 2.47 -0.22 0.29; Cu -1.92 -0.23 -1.62; Cu 0.79 -2.41 0.17; Cu -0.09 1.93 -1.67; Cu 1.52 2.16 0.18; Cu -1.78 -2.00 -0.03; Cu -0.73 3.26 0.29; Cu -0.54 -3.30 -1.67; Cu 2.98 1.69 -1.65; W -0.72 0.56 -3.74; Cu -2.83 2.18 -1.58; Cu 3.34 -2.51 0.11"}, "saddle of the exchange": {"energy_over_the_lowest_site_eV": 0.324, "nearest_neighbours_A": "1 Cu at 2.37, 1 Cu at 2.40, 1 Cu at 2.54, 1 Cu at 2.57, 1 Cu at 2.59, 1 Cu at 2.60, 1 Cu at 2.72, 1 Cu at 2.84", "height_over_the_clean_slab's_outermost_atom_A": 0.15, "most_displaced_atom_of_the_slab": "Cu, by 2.02 Å, with its neighbours 1 Cu at 2.29, 1 Cu at 2.31, 1 Ru at 2.40, 1 Cu at 2.41, 1 Cu at 2.58 Å", "adatom's_Bader_charge_e": -0.17, "adatom's_Hirshfeld_moment_muB": 1.48, "cell's_moment_muB": 1.58, "adatom's_rough_share_of_the_motion_along_the_path": 0.02, "atoms_around_the_adatom_A": "Ru 0.00 0.00 0.00; Cu 0.02 1.16 -2.07; Cu -0.89 -2.22 0.17; Cu -1.48 2.06 -0.18; Cu 2.57 -0.17 -0.09; Cu 1.25 2.26 -0.22; Cu 1.12 -1.60 -1.72; Cu -2.72 -0.18 0.00; Cu -1.67 -1.27 -1.91; Cu 2.75 1.22 -1.99; Cu -2.78 1.19 -1.99; Cu 0.59 -3.89 -0.33; Cu -0.48 3.61 -1.88; Cu 2.91 -2.88 -0.26; W -0.86 -0.10 -4.02; Cu -3.14 -2.66 -0.17"}, "other site 1": {"energy_over_the_lowest_site_eV": 0.0, "nearest_neighbours_A": "2 Cu at 2.45, 1 Cu at 2.47, 1 Cu at 2.49, 1 Cu at 2.54, 1 Cu at 2.59, 1 Cu at 2.65, 1 Cu at 2.89, 1 Cu at 2.94", "height_over_the_clean_slab's_outermost_atom_A": 0.13, "most_displaced_atom_of_the_slab": "Cu, by 1.28 Å, with its neighbours 2 Cu at 2.36, 1 Cu at 2.39, 1 Cu at 2.41, 1 Cu at 2.50, 1 Cu at 2.62, 1 Cu at 2.82 Å", "adatom's_Bader_charge_e": -0.16, "adatom's_Hirshfeld_moment_muB": 1.28, "cell's_moment_muB": 1.38, "atoms_around_the_adatom_A": "Ru 0.00 0.00 0.00; Cu 0.04 -1.41 -2.01; Cu -0.88 1.19 -1.96; Cu 2.46 0.18 0.13; Cu -2.49 -0.09 0.02; Cu 0.88 2.38 0.04; Cu -1.14 -2.32 -0.12; Cu 1.48 -2.19 -0.14; Cu -1.73 2.31 -0.01; Cu 1.82 1.29 -1.91; Cu 2.66 -1.18 -1.96; Cu -2.64 -1.39 -1.97; W 0.94 -0.08 -3.96; Cu -3.53 1.24 -1.82"}, "rearranged structure": {"energy_over_the_lowest_site_eV": -1.585, "place": "beneath the surface", "nearest_neighbours_A": "1 W at 2.47, 1 Cu at 2.48, 1 Cu at 2.56, 1 W at 2.60, 2 Cu at 2.72, 1 Cu at 2.76, 1 Cu at 2.79, 1 Cu at 2.83, 1 W at 2.85", "height_over_the_clean_slab's_outermost_atom_A": -1.82, "most_displaced_atom_of_the_slab": "Cu, by 2.66 Å, with its neighbours 1 Cu at 2.45, 1 Cu at 2.50, 1 W at 2.59, 1 Cu at 2.61, 1 Cu at 2.66, 1 Cu at 2.71, 1 Cu at 2.75, 1 W at 2.75, 1 Cu at 2.82, 1 Cu at 2.87, 1 Cu at 2.96, 1 W at 3.02 Å", "adatom's_Bader_charge_e": -0.46, "adatom's_Hirshfeld_moment_muB": 0.0, "atoms_around_the_adatom_A": "Ru 0.00 0.00 0.00; W 0.67 1.29 -1.99; Cu -0.71 1.43 1.90; Cu -1.38 -1.17 1.81; W -1.14 -1.27 -1.96; Cu 1.67 1.25 1.74; Cu 0.64 -2.65 0.11; Cu -2.76 -0.08 -0.01; Cu 2.79 -0.04 -0.02; Cu 1.83 -1.30 1.72; W 1.60 -1.30 -1.97; Cu 0.90 2.74 0.09; W -2.06 1.30 -2.02; Cu -1.67 2.75 0.12; Cu -2.06 -2.64 0.02; Cu -3.09 1.39 1.80; W 3.42 1.32 -2.03"}}, "clean_surface": {"work_function_eV": {"r²SCAN+rVV10": 4.23, "PBEsol": 4.31, "RPBE": 4.03}, "top_layer's_d_band_centre_from_the_Fermi_level_eV": {"r²SCAN+rVV10": {"Cu": -2.3}}}, "free_atom": {"moment_muB": {"r²SCAN+rVV10": 4.0, "PBEsol": 4.0, "RPBE": 4.0}}, "notes_on_the_results": {"doubts": ["The search in r²SCAN+rVV10 ended with a site or path that DFT hadn't converged and that might change a barrier.", "In r²SCAN+rVV10 the routes are those of an earlier round of the search. The last round's corrected potential lost one of them, or put its site or top at a point that DFT hadn't converged, within 0.1 eV.", "r²SCAN+rVV10 converged on a lower minimum than the one given, which the search's last paths don't include, so it may have missed a lower site.", "The search met a structure in which the atom has gone beneath the surface, or displaced or reacted with its atoms, and which is 1.58 eV lower in r²SCAN+rVV10. So any barriers are those of a metastable adatom, and the barrier to that structure, which wasn't calculated, may be lower.", "In r²SCAN+rVV10 a path between sites that is lower than the hop leads down into a rearranged structure, on the corrected potential. It wasn't counted as a hop, so the atom may well sink or react before it hops, and no rates are given.", "At the lowest site one of the slab's atoms has moved by 1.2 Å, so the adatom is partly embedded or the surface has buckled under it.", "At the saddle of the hop in the easiest direction an atom far from the adatom has moved by 0.5 Å, so its energy probably depends on the cell's size.", "At the saddle of the hop in another direction an atom far from the adatom has moved by 0.5 Å, so its energy probably depends on the cell's size.", "The methods give the adatom unlike spins at its lowest site, with 1.3 μB in r²SCAN+rVV10 and 0.0 μB in PBEsol."]}, "run_times": ["r²SCAN+rVV10 relaxation of a bulk metal in the DFT code (1 atoms): 9 s on 8 vCPUs (AMD EPYC).", "r²SCAN+rVV10 relaxation of a clean slab (80 atoms): 672 s on 16 vCPUs (AMD EPYC).", "search for sites and paths on the learned potential PET-MAD-S v1.6.0 (81 atoms): 1,449 s on 8 vCPUs (Intel Xeon).", "r²SCAN+rVV10 single points that steer the search in the DFT code, 87 runs (81 atoms): 175 to 1,235 s each on 16 vCPUs (AMD EPYC, AMD EPYC 9755, AMD EPYC 9R45, Intel Xeon, Intel Xeon 6975P-C, Intel Xeon Platinum 8488C).", "search for sites and paths on the learned potential PET-MAD-S v1.6.0, corrected to the DFT points so far, 8 runs (81 atoms): 96 to 5,533 s each on 8 vCPUs (AMD EPYC, Intel Xeon).", "r²SCAN+rVV10 points that settle a minimum, and its search for lower states, in the DFT code, 13 runs (81 atoms): 459 to 2,729 s each on 16 vCPUs (AMD EPYC, Intel Xeon).", "r²SCAN+rVV10 points that settle a saddle, and its search for lower states, in the DFT code, 34 runs (81 atoms): 525 to 4,919 s each on 16 vCPUs (AMD EPYC, AMD EPYC 9755, Intel Xeon, Intel Xeon 6975P-C, Intel Xeon Platinum 8488C).", "search for sites and paths on the learned potential PET-MAD-S v1.6.0, corrected to the DFT points so far, 7 runs (81 atoms): 263 to 4,352 s each on 16 vCPUs (AMD EPYC, Intel Xeon).", "r²SCAN+rVV10 single point of a clean slab, with the search for lower states, in the DFT code (80 atoms): 781 s on 16 vCPUs (AMD EPYC).", "r²SCAN+rVV10 states of a free atom in the DFT code (1 atoms): 40 s on 8 vCPUs (AMD EPYC).", "PBEsol relaxation of a bulk metal in the DFT code (1 atoms): 8 s on 8 vCPUs (AMD EPYC).", "PBEsol relaxation of a clean slab, 2 runs (80 atoms): 79 to 323 s each on 16 vCPUs (AMD EPYC).", "PBEsol single point of a clean slab, with the search for lower states, in the DFT code (80 atoms): 366 s on 16 vCPUs (AMD EPYC).", "PBEsol states of a free atom in the DFT code (1 atoms): 14 s on 8 vCPUs (AMD EPYC).", "PBEsol points that settle a saddle, and its search for lower states, in the DFT code, 5 runs (81 atoms): 727 to 3,096 s each on 16 vCPUs (AMD EPYC, Intel Xeon).", "PBEsol points that settle a minimum, and its search for lower states, in the DFT code, 2 runs (81 atoms): 622 to 2,232 s each on 16 vCPUs (AMD EPYC, Intel Xeon).", "RPBE relaxation of a bulk metal in the DFT code (1 atoms): 7 s on 8 vCPUs (AMD EPYC).", "RPBE relaxation of a clean slab, 2 runs (80 atoms): 57 to 346 s each on 16 vCPUs (AMD EPYC).", "RPBE single point of a clean slab, with the search for lower states, in the DFT code (80 atoms): 919 s on 16 vCPUs (AMD EPYC 9755).", "RPBE states of a free atom in the DFT code (1 atoms): 16 s on 8 vCPUs (AMD EPYC).", "RPBE points that settle a saddle, and its search for lower states, in the DFT code, 5 runs (81 atoms): 1,141 to 2,153 s each on 16 vCPUs (AMD EPYC, Intel Xeon).", "RPBE points that settle a minimum, and its search for lower states, in the DFT code, 3 runs (81 atoms): 791 to 1,434 s each on 16 vCPUs (AMD EPYC, Intel Xeon).", "RPBE single points that steer the search in the DFT code, 4 runs (81 atoms): 293 to 567 s each on 16 vCPUs (AMD EPYC, Intel Xeon)."]}